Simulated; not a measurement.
{"formula": "CaYB12", "space_group": "P4/mmm", "property": "relaxed structure and formation energy", "method": {"name": "r²SCAN", "program": "dft", "known_error": "On alloys and other crystals with few anions or none in our tests, it missed measured formation enthalpies by 0.05 eV per atom and volumes by 1.5% on average. Its competing phases and elements may have used any of our builds. Put on one zero, their energies agreed within 0.13 meV per atom in nine of ten, but about one magnetic run in fifty ended in another state."}, "notes": ["A learned potential took the relaxation's first steps, and DFT finished it. No distortion of lower symmetry was looked for, except any that an order of spins or orbitals brings, so the crystal may be unstable against one.", "The hull is built from a list of measured and predicted phases of these elements, in the same method. Most of those were relaxed by a learned potential and then loosely by DFT, which in a few left the potential's cell as it was.", "In our tests the cohesive energies of 22 transition metals missed by 0.4 eV per atom on average, and a compound carries its elements' errors in proportion.", "The states at the Fermi level are averaged over about 0.1 eV.", "A label such as B1 counts that element's sites, in the structure's order.", "Our list of phases has no other structure of this formula, so none was compared."], "values": {"formation_energy_eV_per_atom": -0.48, "energy_above_hull_meV_per_atom": 0, "cohesive_energy_eV_per_atom": 6.23, "band_gap_eV": 0.0, "states_at_fermi_level_per_eV_per_atom": 0.07, "unenhanced_sommerfeld_coefficient_mJ_per_K2_per_mol_of_atoms": 0.17, "density_g_per_cm3": 3.1, "volume_Å3_per_atom": 9.91, "magnetic_order": "none", "dimensions_of_bonding": 3, "is_polar": false, "nearest_neighbours_Å": {"B–B": 1.63, "Y–B": 3.01, "Ca–B": 3.02}, "neighbours": {"Ca": "24 B (8 at 3.02 and 16 at 3.03 Å)", "Y": "24 B (16 at 3.01 and 8 at 3.02 Å)", "B1": "5 B (1 at 1.66 and 4 at 1.75 Å) and 4 Ca at 3.02 Å", "B2": "5 B (1 at 1.63 and 4 at 1.74 Å) and 4 Y at 3.02 Å", "B3": "5 B (1 at 1.64, 3 at 1.74 and 1 at 1.75 Å), 2 Y at 3.01 Å and 2 Ca at 3.03 Å"}, "lowest_mixture_of_other_formulas": [{"formula": "Ca3YB24", "space_group": "Cmmm", "share_of_atoms": 0.667, "formation_energy_eV_per_atom": -0.481, "structure_is_by_analogy": true}, {"formula": "YB4", "space_group": "P4/mbm", "share_of_atoms": 0.179, "formation_energy_eV_per_atom": -0.66, "structure_is_from": "the Materials Project"}, {"formula": "YB12", "space_group": "Fm-3m", "share_of_atoms": 0.155, "formation_energy_eV_per_atom": -0.265, "structure_is_from": "the Materials Project"}], "energy_above_that_mixture_meV_per_atom": 0}, "structure": {"cell": {"a": 4.108, "c": 8.226}, "sites": [["Ca", "1a", 0, 0, 0], ["Y", "1b", 0, 0, 0.5], ["B", "2h", 0.5, 0.5, 0.101], ["B", "2h", 0.5, 0.5, 0.4007], ["B", "8t", 0.2002, 0.5, 0.2513]], "relaxed_in": "r²SCAN", "before_relaxation": {"source": "a calculated one, made by putting other elements into a structure from the Materials Project or the Crystallography Open Database and relaxing it with the learned potential PET-OMat", "space_group": "P4/mmm", "cell": {"a": 4.118, "c": 8.245}, "sites": [["Ca", "1a", 0, 0, 0], ["Y", "1b", 0, 0, 0.5], ["B", "2h", 0.5, 0.5, 0.101], ["B", "2h", 0.5, 0.5, 0.4008], ["B", "8t", 0.2001, 0.5, 0.2517]]}}, "notes_on_the_results": {"notes": ["The formation energy is relative to fcc Ca, hcp Y (ferromagnetic in r²SCAN, unlike the real metal; the moments lower that metal by about 40 meV per Y atom) and α-rhombohedral B.", "The relaxed crystal is itself among the listed phases, one built by analogy with a form of CaSmB₁₂.", "No moments survive from a start with parallel spins."]}, "run_times": {"relaxation_and_ground_state": ["The learned potential PET-MAD, first guess at the structure, which DFT may not use (14 atoms): 15 s on 4 vCPUs (Intel Xeon).", "r²SCAN single point, 4 runs (14 atoms): from 6 s (216 k-points, light settings) to 9 s (648 k-points) on 4 vCPUs (AMD EPYC), summing to 31 s.", "r²SCAN relaxation (14 atoms, 294 k-points, 5 steps): 8 s on 16 vCPUs (AMD EPYC).", "r²SCAN single point with band energies (14 atoms, 300 k-points, bands at 160 k-points): 8 s on 16 vCPUs (AMD EPYC).", "Together these used 7.3 vCPU-minutes."]}}